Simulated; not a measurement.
{"formula": "Y2RuSi", "space_group": "P2_1/m", "property": "Mössbauer parameters", "of": {"nucleus": "99Ru"}, "method": {"name": "r²SCAN", "program": "dft", "known_error": "In our tests its isomer shifts missed 11 measured ones by 0.06 mm/s on average, of a range of 1.9."}, "notes": ["The parameters are for atoms at rest. Velocities are for the γ ray of 89.4 keV. The coupling is eQVzz, for the excited level's tabulated quadrupole moment Q of +231 mb (Stone, IAEA, INDC(NDS)-0833, 2021).", "The isomer shift is against Ru metal, from the density at the nucleus by a straight line that is fitted to the measured shifts of 11 sites. Four of those are complex ions, which we calculated in salts of our own choice. We haven't compared this nucleus's calculated couplings with measured ones."], "values": {"sites": {"Ru": {"isomer_shift_mm_per_s": -0.02, "quadrupole_coupling_mm_per_s": -0.79, "Vzz_1e21_V_per_m2": -10.2, "asymmetry": 0.65, "Vzz_axis": "at 51° to its shortest bond (to Si)"}}}, "structure": {"cell": {"a": 5.901, "b": 3.753, "c": 8.343, "beta": 108}, "sites": [["Y", "2e", 0.2041, 0.25, 0.42], ["Y", "2e", 0.7217, 0.25, 0.9397], ["Ru", "2e", 0.1314, 0.25, 0.7805], ["Si", "2e", 0.6469, 0.25, 0.2819]], "relaxed_in": "r²SCAN", "starting_structure": "a calculated one from the Alexandria database"}, "ground_state": {"method": "r²SCAN", "program": "dft", "energy_above_hull_meV_per_atom": 72, "magnetic_order": "none"}, "notes_on_the_results": {"notes": ["By Löwdin's projections, Ru's d orbitals hold 7.61 electrons, and dxy + dx²−y² − (dxz + dyz)/2 − dz² is +0.05, with z along the axis of Vzz. These counts move charge from anions to cations, so they compare only between sites with like neighbours, and to about 0.03 electron. A positive imbalance makes Vzz more positive, but uneven p orbitals, which aren't counted, often outweigh it."]}, "run_times": {"this_property": ["r²SCAN single point with electric field gradients, 2 runs (8 atoms): 16 s (1,056 k-points) and 37 s (2,240 k-points) on 16 vCPUs (Intel Xeon).", "r²SCAN single point (8 atoms, 490 k-points): 14 s on 16 vCPUs (Intel Xeon).", "Together these used 18 vCPU-minutes."]}}